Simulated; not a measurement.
{"formula": "Rb2KSn2Cl7", "space_group": "C2/m", "property": "relaxed structure and formation energy", "method": {"name": "r²SCAN+rVV10", "program": "dft"}, "notes": ["The values with spin–orbit coupling rest on a further run, with no atom moved. All the others leave it out.", "The hull is built from a list of measured and predicted phases of these elements, in the same method. Most of those were relaxed by a learned potential and then loosely by DFT, which in a few left the potential's cell as it was.", "A label such as Cl1 counts that element's sites, in the structure's order.", "The formation energy is relative to bcc Rb, bcc K, grey Sn and Cl₂ molecules.", "Our list of phases has no other structure of this formula, so none was compared.", "The gap of a halide in r²SCAN+rVV10 is typically 25 to 35% too narrow, by our tests.", "With spin–orbit coupling a gap in r²SCAN+rVV10 is usually too narrow, so it needn't be nearer the real one than the gap without."], "caution": "Some of these results are doubtful; see the notes after them.", "structure": {"cell": {"a": 6.725, "b": 8.865, "c": 14.295, "beta": 107.44}, "sites": [["Rb", "4i", 0.1673, 0, 0.361], ["K", "2a", 0, 0, 0], ["Sn", "4i", 0.3945, 0, 0.7962], ["Cl", "2b", 0, 0.5, 0], ["Cl", "4i", 0.3158, 0, 0.5957], ["Cl", "8j", 0.1885, 0.3088, 0.8121]], "relaxed_in": "r²SCAN+rVV10", "before_relaxation": {"source": "a calculated one from the Alexandria database", "space_group": "C2/m", "cell": {"a": 7.97, "b": 7.883, "c": 14.353, "beta": 105.93}, "sites": [["Rb", "4i", 0.1464, 0, 0.361], ["K", "2a", 0, 0, 0], ["Sn", "4i", 0.406, 0, 0.7948], ["Cl", "2b", 0, 0.5, 0], ["Cl", "4i", 0.2753, 0, 0.5952], ["Cl", "8j", 0.1707, 0.2521, 0.803]]}}, "values": {"formation_energy_eV_per_atom": -1.714, "energy_above_hull_meV_per_atom": 76, "cohesive_energy_eV_per_atom": 3.27, "band_gap_eV": 2.99, "gap_is_direct": false, "least_direct_gap_eV": 3.02, "density_g_per_cm3": 2.84, "volume_Å3_per_atom": 33.88, "magnetic_order": "none", "formation_energy_with_spin_orbit_eV_per_atom": -1.709, "band_gap_with_spin_orbit_eV": 2.86, "least_direct_gap_with_spin_orbit_eV": 2.89, "dimensions_of_bonding": 3, "is_polar": false, "nearest_neighbours_Å": {"Sn–Cl": 2.56, "Rb–Cl": 3.2, "K–Cl": 3.33}, "neighbours": {"Rb": "7 Cl (5 at 3.20 to 3.48 and 2 at 3.97 Å) and 1 Sn at 3.77 Å [2 more Cl at 4.47 Å]", "K": "6 Cl (4 at 3.33 and 2 at 3.36 Å)", "Sn": "6 Cl at 2.56 to 3.11 Å", "Cl1": "2 Sn at 2.78 Å (180° apart) and 2 K at 3.36 Å", "Cl2": "1 Sn at 2.75 Å and 3 Rb (1 at 3.20, 1 at 3.34 and 1 at 3.48 Å)", "Cl3": "2 Sn at 2.56 and 3.11 Å, 1 K at 3.33 Å and 2 Rb at 3.37 and 3.97 Å"}, "lowest_mixture_of_other_formulas": [{"formula": "RbSnCl3", "space_group": "P2_1/c", "share_of_atoms": 0.833, "formation_energy_eV_per_atom": -1.691, "structure_is_by_analogy": true}, {"formula": "KCl", "space_group": "Fm-3m", "share_of_atoms": 0.167, "formation_energy_eV_per_atom": -2.288, "structure_is_from": "the Materials Project"}], "energy_above_that_mixture_meV_per_atom": 76}, "notes_on_the_results": {"notes": ["DFT reaches this structure both by itself and after a learned potential has taken the relaxation's first steps. No distortion of lower symmetry was looked for, except any that an order of spins or orbitals brings, so the crystal may be unstable against one.", "The crystal's relaxation moved far from the starting structure.", "Through its 6 Cl, Sn shares corners with 5 Sn (Sn–Cl–Sn 158 to 180°). That count leaves out Rb and K.", "The strongest bonds, judged by their lengths, form a three-dimensional network, which would be layers without the Rb–Cl bonds of 3.97 Å or more.", "No moments survive from a start with parallel spins.", "The band gap is indirect, from the zone-boundary point k = (0, 1, 0) to a point near k = (0, 0.71, 0). At their nearest, the two edges' k-points lie 0.20 Å⁻¹ apart. The least direct gap lies at a point near k = (0, 0.76, 0). Here k is in the reciprocal axes of the conventional cell."], "on_the_method": {"known_error": "On compounds with a large volume per atom in our tests, it missed measured formation enthalpies by 0.06 eV per atom and volumes by 1.7% on average. Its competing phases and elements may have used any of our builds. Put on one zero, their energies agreed within 0.13 meV per atom in nine of ten, but about one magnetic run in fifty ended in another state."}}, "run_times": {"relaxation_and_ground_state": ["The learned potential PET-MAD, first guess at the structure, which DFT may not use (12 atoms): 15 s on 4 vCPUs (AMD EPYC).", "r²SCAN+rVV10 single point, 3 runs (12 atoms): from 10 s (18 k-points) to 19 s (24 k-points, spin-polarised) on 4 vCPUs (Intel Xeon), summing to 47 s.", "r²SCAN+rVV10 relaxation, 5 runs (12 atoms): from 11 s (24 k-points, 2 steps) to 22 s (18 k-points, 8 steps) on 16 vCPUs (Intel Xeon), summing to 79 s.", "r²SCAN+rVV10 single point with band energies, 2 runs (12 atoms, 24 k-points): 9 s (bands at 79 k-points) and 11 s (bands at 38 k-points) on 16 vCPUs (Intel Xeon).", "r²SCAN+rVV10+SOC single point with band energies, 2 runs (12 atoms, 18 k-points): 10 s (bands at 13 k-points) and 27 s (with a search for the band edges over many further k-points) on 16 vCPUs (Intel Xeon).", "Together these used 40 vCPU-minutes."]}}